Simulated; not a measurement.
{"formula": "Mg2NF", "space_group": "I4_1/amd", "property": "point defect", "of": {"defect": "interstitial Mg"}, "method": {"name": "r²SCAN supercell at one k-point, searched from several starting structures in PBEsol, corrected for its size, and set against HSE06's band edges", "program": "VASP 6.6.1, with our DFT code for the band edges and the permittivity, and pydefect 0.10.1 for the correction", "known_error": "This sort of defect wasn't checked systematically, but donors' levels deeper than 0.1 eV were 0.4 eV from measured ones on average, and anion vacancies' 0.6 eV; formation energies were 0.5 eV off for Schottky and Frenkel pairs, nearly all in halides, and a like calculation of neutral oxygen vacancies was 0.8 eV off."}, "notes": ["Charges from +2 to 0 were calculated, in a supercell of 72 atoms whose images lie 10.1 Å apart. There, at one mean-value k-point, away from Γ, VASP relaxed five defect structures with PBEsol, and then, with r²SCAN, the best at each charge that the defect held. A relaxation stops, often at its first step in the second functional, once it is predicted to gain under 4 meV more in the first or 8 meV in the second, and that gain is counted. One that runs out of steps may have up to 50 meV left. The size correction (after Kumagai and Oba) uses a static permittivity of 9.0 to 12.5 by axis.", "Only its likeliest places were calculated, so a lower one may have been missed. Only the nearest neighbours are listed, so longer bonds may be left out. HSE06 often makes so wide a gap too narrow, by a few tenths of an eV or, in the widest, by over 2 eV, so levels may lie further from one edge or both than is given, and one just inside the true gap may be missed. The edges' error also passes into the formation energies of charged states, and of those with a shallow or localised carrier.", "The remaining notes are on the crystal's structure and ground state.", "The gap in r²SCAN is typically 20 to 30% too narrow, by our tests."], "caution": "Some of these results are doubtful; see the notes after them.", "structure": {"origin_choice": 2, "cell": {"a": 4.173, "c": 10.054}, "sites": [["Mg", "8e", 0, 0.25, 0.0874], ["N", "4a", 0, 0.75, 0.125], ["F", "4b", 0, 0.25, 0.375]], "relaxed_in": "r²SCAN", "starting_structure": "a calculated one from the Materials Project"}, "values": {"host_band_gap_eV": 3.6, "stable_charges": [2, 0], "further_charges_may_be_stable": true, "transition_levels": [{"charges": "+2/0", "above_valence_band_eV": 3.32, "below_conduction_band_eV": 0.28}], "formation_energy_with_fermi_level_at_valence_band_top_eV": {"+2": -0.21, "+1": 3.2, "0": 6.43}, "formation_energy_with_fermi_level_in_mid_gap_eV": 3.39, "growth_for_these_energies": {"favours_the_defect": "most", "chemical_potentials_from_elements_at_0_K_eV": {"Mg": 0.0}, "in_equilibrium_with": ["elemental Mg"]}, "opposite_growth": {"chemical_potentials_from_elements_at_0_K_eV": {"Mg": -0.85}, "in_equilibrium_with": ["N₂ gas at 1000 K and 1 bar", "solid Mg₃N₂ from the Materials Project"], "adds_to_formation_energy_eV": 0.85}, "capture_of_a_carrier": {"charge_before": 0, "captures": "hole", "zero_phonon_line_eV": 3.23, "relaxation_energy_eV": 0.83, "mean_phonon_energy_meV": 59, "huang_rhys_factor": 14.0, "classical_barrier_to_nonradiative_capture_eV": 1.74, "emission_peak_if_radiative_eV": 2.4, "emission_width_at_300_K_eV": 0.58}}, "ground_state": {"method": "r²SCAN", "program": "our DFT code", "energy_above_hull_meV_per_atom": 4, "magnetic_order": "none"}, "notes_on_the_results": {"notes": ["Aligned by the mean electrostatic potential, HSE06's valence-band top lies 0.63 eV below r²SCAN's, and its conduction-band bottom 0.07 eV above r²SCAN's, whose gap is 2.90 eV with the supercell's settings. Unless it is said below, a deep level stays put while those edges move, so its depth changes by that edge's shift.", "The level (+2/0) takes more than one electron at once, but there the charge +1 lies 0.09 eV higher, so near that a negative U isn't shown.", "At a charge of +2, it has 2 F at 1.91 Å and 2 N at 2.32 Å. At a charge of 0, it has 2 N at 2.02 Å, 1 F at 2.39 Å and 1 Mg at 2.43 Å, and 2 Mg atoms have moved 0.9 to 1.0 Å away from it.", "These energies put the crystal 4 meV per atom above its competing phases of other formulas, which is within the functional's error, so it is taken as level with them, which narrows the chemical potentials' range or fixes them.", "At a charge of 0 the defect can capture a hole from the valence-band top, which frees 3.23 eV. The atoms then move, by 3.1 amu^½ Å in mass-weighted distance, and give 0.83 eV to phonons, so the emission peaks at 2.40 eV. Of that relaxation, 0.37 eV is the correction for the cell's size, mostly for the ions' polarisation beyond it. The motion and its forces are only those within the cell. By the forces that set off that motion, the phonons' mean energy is 59 meV, and so the Huang–Rhys factor is 14. That makes the band 0.52 eV wide at half its height in the cold, and 0.58 eV at 300 K. The two states' parabolas cross 1.7 eV up, which is the classical barrier to capture without light. Any error in HSE06's gap passes into these energies. This capture is at the level (+1/0), 3.23 eV above the valence-band top and 0.37 eV below the conduction-band bottom. That isn't among the levels above, since the state at a charge of +1 misses being stable by 0.09 eV where it comes nearest. In that state, with one unpaired electron and 49% of the atoms' spin on one Mg and two N, it has 2 N at 2.03 Å, 2 F at 2.15 to 2.31 Å and 2 Mg at 2.44 to 2.47 Å, and 2 Mg atoms have moved 0.8 to 0.9 Å away from it. Stiff modes rule the phonons' mean energy, so the Huang–Rhys factor is a lower bound. The hole is taken from its band's edge, though by this method it first traps itself in this crystal, by 0.33 eV, which would lower the zero-phonon line by as much. In our tests in GaN, this method's emission peaks were 0.15 to 0.9 eV too low.", "No run was made at a negative charge, since the search stops where PBEsol shows no level of the defect's own for more electrons, so such a state isn't ruled out.", "F₂ and N₂ are taken as no richer than at 1000 K and 1 bar, and all else is at 0 K. With the Fermi level less than 0.11 eV above the valence-band top its energy is below zero, so it would form until it had pushed the Fermi level back."]}, "run_times": {"this_property": ["Our DFT code, r²SCAN single point (8 atoms, 128 k-points): 5 s on 4 vCPUs (AMD EPYC).", "Our DFT code, HSE06 single point with band energies (8 atoms, 147 k-points, bands at 2 k-points): 20 s on 16 vCPUs (AMD EPYC).", "Our DFT code, r²SCAN single point with band energies (8 atoms, 243 k-points, bands at 4 k-points): 4 s on 4 vCPUs (AMD EPYC).", "Our DFT code, r²SCAN DFPT Γ-point phonons, permittivity and Born charges with their ground state (8 atoms, 200 k-points, further k-points of its own for the field's response): 12 s on 16 vCPUs (AMD EPYC).", "pydefect, finite-size charge corrections, 8 runs: 2 to 3 s each on 4 vCPUs, summing to 21 s.", "Its runs, timed or not, include those on the perfect crystal, and any on an element, but not those behind its hull of competing phases."]}}